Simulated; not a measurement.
{"formula": "KLu2CuS4", "space_group": "Cmcm", "property": "orbital make-up of the electronic states", "method": {"name": "r²SCAN, with Löwdin's projections of the states", "program": "our DFT code", "known_error": "In our tests on 61 crystals, our DFT code and VASP agreed within 0.05 eV on a centre and 1 point on a share nine times in ten, but another choice of orbitals often changes a share by 10 to 60% of itself, and typically moves a centre by 0.1 eV, or by 0.3 for an early metal's d and 0.7 for a metal's p."}, "notes": ["Our DFT code projects the states on free atoms' orbitals, made orthogonal by Löwdin's method, and our own script averages over energy, so counts and shares are approximate.", "A shell's centre is the mean energy of the middle 80% of its filled states, over all its element's atoms, and its marks are the means around their 10% and 90% points. Its count includes its share of the bonds, so a formally empty shell has one too.", "Energies are from the valence-band top, and states are counted down to −12 eV, or −17 for K 3p, Lu 5d and S 3p. A shell may have gaps between its marks, so its centre is a mean and needn't be a level. Weight in a distant band can pull a mark far out, and the centre too.", "The shares of the highest filled and the lowest empty state are means over any states that are degenerate with them. Those within 0.3 eV can differ, since a flatter band nearby can outweigh that state.", "The rest of the states lies in shells that aren't named, such as most elements' outer s, or in no orbital, as between the atoms. Most metals' empty p shells aren't projected on, so their neighbours' counts and shares take in part of that weight.", "The d shell of Lu is wide enough to take in part of the neighbours' states, so its weight in the filled states can be too high.", "r²SCAN puts Lu's filled 4f levels too high, so their centre is too shallow.", "These states are calculated without spin–orbit coupling, which would split Lu 4f.", "The remaining notes are on the crystal's structure and ground state.", "r²SCAN puts Cu's and Ag's filled d levels too high, so such a compound's gap is typically 0.6 to 1.1 eV too narrow, and can close."], "values": {"filled_shells": {"K 3p": {"electrons_per_atom": 6.0, "centre_eV": -13.6, "lower_mark_eV": -13.9, "upper_mark_eV": -12.9}, "Lu 5d": {"electrons_per_atom": 1.9, "centre_eV": null, "lower_mark_eV": null, "upper_mark_eV": -1.6}, "Lu 4f": {"electrons_per_atom": 14.0, "centre_eV": -4.87, "lower_mark_eV": -4.9, "upper_mark_eV": -4.8}, "Cu 3d": {"electrons_per_atom": 9.7, "centre_eV": -1.98, "lower_mark_eV": -3.8, "upper_mark_eV": -0.7}, "S 3p": {"electrons_per_atom": 4.9, "centre_eV": -3.19, "lower_mark_eV": -4.9, "upper_mark_eV": -1.1}}, "shares_within_0.3_eV_of_the_valence_band_top_percent": {"S 3p": 49, "Cu 3d": 44, "Lu 5d": 4, "the rest": 3}, "shares_within_0.3_eV_of_the_conduction_band_bottom_percent": {"Lu 5d": 77, "S 3p": 11, "Cu 3d": 2, "the rest": 11}, "shares_of_the_highest_filled_state_percent": {"S 3p": 53, "Cu 3d": 43, "Lu 5d": 2, "the rest": 2}, "shares_of_the_lowest_empty_state_percent": {"Lu 5d": 75, "S 3p": 10, "Cu 3d": 4, "the rest": 12}}, "structure": {"cell": {"a": 3.88, "b": 13.219, "c": 13.51}, "sites": [["K", "4c", 0, 0.1103, 0.25], ["Lu", "8f", 0, 0.3659, 0.0633], ["Cu", "4c", 0, 0.8364, 0.25], ["S", "4a", 0, 0, 0], ["S", "4c", 0, 0.4312, 0.25], ["S", "8f", 0, 0.2629, 0.609]], "relaxed_in": "r²SCAN", "starting_structure": "a calculated one, made by putting other elements into a structure from the Materials Project or the Crystallography Open Database and relaxing it with the learned potential PET-OMat"}, "ground_state": {"method": "r²SCAN", "program": "our DFT code", "energy_above_hull_meV_per_atom": 0, "magnetic_order": "none"}, "notes_on_the_results": {"notes": ["Part of Lu 5d lies far down, among the s bands, which pull its lower mark down to −12.8 eV, and can pull its centre too, which comes out at −4.66 eV, so neither is given as a value.", "The highest energy at which K 3p holds most of the states is −13.34 eV, with no empty range between that and the next filled states."]}, "run_times": {"this_property": ["Our DFT code, r²SCAN single point with density of states (16 atoms, 147 k-points, 900-point k-mesh for the density of states): 53 s on 16 vCPUs (AMD EPYC)."]}}